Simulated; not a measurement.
{"formula": "Co3SnTe5", "space_group": "P2/m", "property": "orbital make-up of the electronic states", "method": {"name": "r²SCAN, with Löwdin's projections of the states", "program": "our DFT code", "known_error": "In our tests on 61 crystals, our DFT code and VASP agreed within 0.05 eV on a centre and 1 point on a share nine times in ten, but another choice of orbitals often changes a share by 10 to 60% of itself, and typically moves a centre by 0.1 eV, or by 0.3 for an early metal's d and 0.7 for a metal's p."}, "notes": ["Our DFT code projects the states on free atoms' orbitals, made orthogonal by Löwdin's method, and our own script averages over energy, so counts and shares are approximate.", "A shell's centre is the mean energy of the middle 80% of its filled states, over all its element's atoms, and its marks are the means around their 10% and 90% points. Its count includes its share of the bonds, so a formally empty shell has one too.", "Energies are from the Fermi level, and states are counted down to −12 eV, or −17 for Sn 5s, Sn 5p, Te 5s and Te 5p. A shell may have gaps between its marks, so its centre is a mean and needn't be a level. Weight in a distant band can pull a mark far out, and the centre too.", "Densities of states are of both spins, and are converged to about 5%, except beside narrow peaks and in dips. Those at the Fermi level are averaged over about 0.1 eV, so beside a steep edge they take in its tail.", "The rest of the states lies in shells that aren't named, such as most elements' outer s, or in no orbital, as between the atoms. Most metals' empty p shells aren't projected on, so their neighbours' counts and shares take in part of that weight.", "These states are calculated without spin–orbit coupling, which would split Sn 5p and Te 5p.", "The remaining notes are on the crystal's structure and ground state.", "r²SCAN can give a metal moments that are too large, or that the real one lacks, and can choose the wrong order.", "r²SCAN puts the magnetic metals Cr, Fe and Co too low in energy beside many of their compounds, so this crystal's energy above the hull may be too high."], "values": {"filled_shells": {"Co 3d": {"electrons_per_atom": 8.0, "centre_eV": -1.93, "lower_mark_eV": -3.8, "upper_mark_eV": -1.0}, "Sn 5s": {"electrons_per_atom": 1.7, "centre_eV": -7.1, "lower_mark_eV": -9.0, "upper_mark_eV": -3.3}, "Sn 5p": {"electrons_per_atom": 2.5, "centre_eV": -3.08, "lower_mark_eV": null, "upper_mark_eV": -0.9}, "Te 5s": {"electrons_per_atom": 1.8, "centre_eV": -12.11, "lower_mark_eV": -13.6, "upper_mark_eV": -7.9}, "Te 5p": {"electrons_per_atom": 4.2, "centre_eV": -3.98, "lower_mark_eV": -6.7, "upper_mark_eV": -1.5}}, "states_at_the_fermi_level_per_eV_per_atom": 0.33, "mean_states_per_eV_per_atom_in_ranges_from_the_fermi_level": {"−1.5 to 0 eV": 0.86, "−0.3 to 0 eV": 0.33, "0 to 0.3 eV": 0.29, "0 to 1.5 eV": 0.58}, "shares_at_the_fermi_level_percent": {"Co 3d": 46, "Te 5p": 38, "Sn 5p": 6, "Te 5s": 5, "Sn 5s": 1, "the rest": 3}, "states_at_the_fermi_level_per_eV_per_atom_of_its_element": {"Co 3d": 0.46, "Sn 5s": 0.044, "Sn 5p": 0.19, "Te 5s": 0.028, "Te 5p": 0.23}}, "structure": {"cell": {"a": 6.268, "b": 3.879, "c": 15.941, "beta": 90.81}, "sites": [["Co", "1a", 0, 0, 0], ["Co", "1h", 0.5, 0.5, 0.5], ["Co", "2m", 0.0084, 0, 0.6648], ["Co", "2n", 0.4953, 0.5, 0.838], ["Sn", "2m", 0.3555, 0, 0.2575], ["Te", "2m", 0.3639, 0, 0.9257], ["Te", "2m", 0.3703, 0, 0.5938], ["Te", "2n", 0.1365, 0.5, 0.424], ["Te", "2n", 0.1421, 0.5, 0.0962], ["Te", "2n", 0.1454, 0.5, 0.7578]], "relaxed_in": "r²SCAN", "starting_structure": "a guess, made by putting other elements into another crystal's structure, and relaxing or resizing it with learned potentials"}, "ground_state": {"method": "r²SCAN", "program": "our DFT code", "energy_above_hull_meV_per_atom": 22, "magnetic_order": "ferromagnetic"}, "notes_on_the_results": {"notes": ["Part of Sn 5p lies far down, among the s bands, which pull its lower mark down to −8.9 eV, so that isn't given as a value.", "Within 1.5 eV of the Fermi level the density of states, per eV and atom and averaged over about 0.1 eV, is highest (2.18) at −1.40 eV. It stays above half of that from −2.28 to −1.02 eV, which reaches beyond those 1.5 eV. Within 1.5 eV of the Fermi level it is lowest (0.27) at −0.40 eV."]}, "run_times": {"this_property": ["Our DFT code, r²SCAN single point with density of states (18 atoms, 162 k-points, 935-point k-mesh for the density of states, spin-polarised): 3.5 min on 16 vCPUs (AMD EPYC)."]}}